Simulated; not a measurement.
{"formula": "TiPt7Si2", "space_group": "I4/mmm", "property": "relaxed structure and formation energy", "method": {"name": "r²SCAN", "program": "our DFT code", "known_error": "On alloys and other crystals with few anions or none in our tests, it missed measured formation enthalpies by 0.05 eV per atom and volumes by 1.5% on average. Its competing phases and elements may have used any of our builds. Put on one zero, their energies agreed within 0.13 meV per atom in nine of ten, but about one magnetic run in fifty ended in another state."}, "notes": ["A learned potential took the relaxation's first steps, and DFT finished it. No distortion of lower symmetry was looked for, except any that an order of spins or orbitals brings, so the crystal may be unstable against one.", "The values with spin–orbit coupling rest on a further run, with no atom moved. All the others leave it out. In our tests on six compounds, our DFT code and VASP differed by 0.01 eV per atom on average in the coupling's effect on the formation energy.", "The hull is built from a list of measured and predicted phases of these elements, in the same method. Most of those were relaxed by a learned potential and then loosely by DFT, which in a few left the potential's cell as it was.", "In our tests the cohesive energies of 22 transition metals missed by 0.4 eV per atom on average, and a compound carries its elements' errors in proportion.", "The states at the Fermi level are averaged over about 0.1 eV.", "A label such as Pt1 counts that element's sites, in the structure's order.", "The formation energy is relative to ω-Ti (lower in r²SCAN than its usual form), fcc Pt and diamond Si.", "Our list of phases has no other structure of this formula, so none was compared."], "structure": {"cell": {"a": 3.956, "c": 19.527}, "sites": [["Ti", "2a", 0, 0, 0], ["Pt", "2b", 0, 0, 0.5], ["Pt", "4d", 0, 0.5, 0.25], ["Pt", "8g", 0, 0.5, 0.1006], ["Si", "4e", 0, 0, 0.3253]], "relaxed_in": "r²SCAN", "before_relaxation": {"source": "a guess, made by putting other elements into another crystal's structure, and relaxing or resizing it with learned potentials", "space_group": "I4/mmm", "cell": {"a": 3.948, "c": 19.639}, "sites": [["Ti", "2a", 0, 0, 0], ["Pt", "2b", 0, 0, 0.5], ["Pt", "4d", 0, 0.5, 0.25], ["Pt", "8g", 0, 0.5, 0.1004], ["Si", "4e", 0, 0, 0.3254]]}}, "values": {"formation_energy_eV_per_atom": -0.852, "energy_above_hull_meV_per_atom": 9, "cohesive_energy_eV_per_atom": 6.23, "band_gap_eV": 0.0, "states_at_fermi_level_per_eV_per_atom": 0.25, "unenhanced_sommerfeld_coefficient_mJ_per_K2_per_mol_of_atoms": 0.59, "density_g_per_cm3": 15.97, "volume_Å3_per_atom": 15.28, "magnetic_order": "none", "formation_energy_with_spin_orbit_eV_per_atom": -0.817, "band_gap_with_spin_orbit_eV": 0.0, "states_at_fermi_level_with_spin_orbit_per_eV_per_atom": 0.28, "dimensions_of_bonding": 3, "is_polar": false, "nearest_neighbours_Å": {"Pt–Si": 2.45, "Pt–Pt": 2.79, "Ti–Pt": 2.79}, "neighbours": {"Ti": "12 Pt (8 at 2.79 and 4 at 2.80 Å) [cuboctahedron]", "Pt1": "8 Pt at 2.79 Å and 4 Ti at 2.80 Å [cuboctahedron]", "Pt2": "4 Si at 2.46 Å and 6 Pt (4 at 2.80 and 2 at 2.92 Å)", "Pt3": "2 Si at 2.45 Å (108° apart), 2 Ti at 2.79 Å and 7 Pt (2 at 2.79, 4 at 2.80 and 1 at 2.92 Å)", "Si": "8 Pt (4 at 2.45 and 4 at 2.46 Å) [cube]"}, "shortest_distances_of_other_pairs_Å": {"Ti–Ti": 3.96, "Si–Si": 3.96}, "lowest_mixture_of_other_formulas": [{"formula": "TiPt5Si", "space_group": "P4/mmm", "share_of_atoms": 0.7, "formation_energy_eV_per_atom": -0.901, "structure_is_by_analogy": true}, {"formula": "Pt2Si", "space_group": "I4/mmm", "share_of_atoms": 0.3, "formation_energy_eV_per_atom": -0.769, "structure_is_from": "the Materials Project"}], "energy_above_that_mixture_meV_per_atom": 9}, "notes_on_the_results": {"notes": ["The relaxed crystal is itself among the listed phases, one built by analogy with a form of ScPt₇Si₂.", "No lower state came from starting with parallel or opposed spins.", "Its electrons could fill whole bands, but these overlap the next by at least 1.12 eV."]}, "run_times": {"relaxation_and_ground_state": ["The learned potential PET-MAD, first guess at the structure, which DFT may not use (10 atoms): 12 s on 4 vCPUs (Intel Xeon).", "Our DFT code, r²SCAN single point, 8 runs: from 7 s (10 atoms, 243 k-points, light settings) to 27 s (20 atoms, 100 k-points, spin-polarised, light settings) on 4 vCPUs (AMD EPYC), summing to 1.7 min.", "Our DFT code, r²SCAN single point, 2 runs (20 atoms, 100 k-points, spin-polarised, light settings): 14 s each on 16 vCPUs (AMD EPYC).", "Our DFT code, r²SCAN relaxation (10 atoms, 256 k-points, 5 steps): 18 s on 4 vCPUs (AMD EPYC).", "Our DFT code, r²SCAN relaxation (10 atoms, 675 k-points, 4 steps): 12 s on 16 vCPUs (AMD EPYC).", "Our DFT code, r²SCAN single point with band energies (10 atoms, 288 k-points, bands at 157 k-points): 10 s on 16 vCPUs (AMD EPYC).", "Our DFT code, r²SCAN single point with density of states (10 atoms, 144 k-points, 1,152-point k-mesh for the density of states): 18 s on 4 vCPUs (AMD EPYC).", "Our DFT code, r²SCAN+SOC single point with density of states (10 atoms, 144 k-points, 1,152-point k-mesh for the density of states): 19 s on 16 vCPUs (AMD EPYC).", "Together these used 29 vCPU-minutes."]}}